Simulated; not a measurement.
{"formula": "MgSn2O5", "space_group": "Cmcm", "property": "lattice thermal conductivity", "of": {"temperature_K": 600}, "method": {"name": "the phonons' Boltzmann equation with three-phonon, four-phonon and isotope scattering, and wave-like tunnelling between branches, on forces from r²SCAN", "program": "The DFT code, phono3py 4.13 and FourPhonon 1.3, with our own scripts for the force constants", "known_error": "In our test of r²SCAN near 300 K on 7 crystals with such strongly damped phonons, it was typically a factor of 1.4 from the measured value, and mostly too low."}, "notes": ["The crystal is taken as perfectly ordered, and any mixing of its elements on one kind of site, as in a solid solution, would usually lower the conductivity, and greatly if their masses differ widely.", "The conductivity is a mean over directions, for the perfect lattice as it is at 0 K, whether or not that survives to this temperature.", "The force constants were fitted to the forces in 86 randomly displaced supercells, with Born charges found by perturbation theory with r²SCAN.", "The strongest bonds set the cubic forces' share, which says little of a loosely held atom.", "The carriers' medians are weighted by the heat that each mode carries, and that of the free path needn't be the product of the other two. These medians follow whichever modes still carry the heat, so more scattering can raise them.", "Branches are counted from the lowest at each wavevector.", "The phonons' mesh has 550 wavevectors, and a listed mode's share of the heat is that of all its equivalent wavevectors together. The modes nearest Γ also stand for the longer waves that the mesh misses, so their shares, and those of the lowest frequencies, depend on the mesh. The four-phonon rates are sampled at random, so the lifetime and share of a mode that is scattered mostly that way can be far off.", "Tunnelling between branches is in the conductivity, and is left out of the shares of the heat and of the medians.", "The grains' walls are taken to scatter every phonon. The values by axis within one grain have the bulk crystal's tunnelling.", "An element's sites are numbered in the order in which the structure lists them.", "Wavevectors q are in the reciprocal axes of the conventional cell.", "The values leave out spin–orbit coupling.", "The remaining notes are on the crystal's structure and ground state.", "The gap in r²SCAN is typically 20 to 30% too narrow, by our tests."], "caution": "Some of these results are doubtful; see the notes after them.", "structure": {"cell": {"a": 3.941, "b": 10.319, "c": 10.214}, "sites": [["Mg", "4c", 0, 0.1877, 0.25], ["Sn", "8f", 0, 0.1356, 0.5666], ["O", "4c", 0, 0.7745, 0.25], ["O", "8f", 0, 0.0516, 0.1151], ["O", "8f", 0, 0.3059, 0.0642]], "relaxed_in": "r²SCAN", "starting_structure": "a calculated one from the Materials Project"}, "values": {"conductivity_W_per_m_K": 4.9, "conductivity_by_axis_W_per_m_K": {"a": 5.2, "b": 4.5, "c": 5.0}, "isotopically_pure_conductivity_W_per_m_K": 4.9, "conductivity_in_100_nm_grains_W_per_m_K": 3.3, "conductivity_by_axis_within_one_100_nm_grain_W_per_m_K": {"a": 3.6, "b": 3.0, "c": 3.4}, "frequency_below_which_heat_is_carried_in_100_nm_grains_cm-1": {"50%": 82, "90%": 326}, "percent_of_heat_by_the_lowest_three_branches_in_100_nm_grains": 61, "lattice_thermal_diffusivity_mm2_per_s": 1.7, "isochoric_heat_capacity_MJ_per_m3_K": 2.94, "heat_carriers": {"median_free_path_nm": 33, "median_speed_km_per_s": 3.3, "median_lifetime_ps": 8.3, "percent_of_heat_capacity_that_carries_half_the_heat": 0.46}, "frequency_below_which_heat_is_carried_cm-1": {"50%": 60, "90%": 217}, "percent_of_heat_by_frequency_cm-1": {"0 to 50": 39, "50 to 100": 36, "100 to 150": 9, "150 to 200": 5, "200 to 250": 2, "250 to 300": 2, "300 to 350": 1, "350 to 400": 1, "400 to 450": 1, "over 450": 4}, "percent_of_heat_by_branch": {"1": 26, "2": 27, "3": 21, "4": 5, "5": 4, "6": 1, "7 to 48": 16}, "modes_that_carry_the_most_heat": [{"branch": 2, "at": "q = (0, 0, 1/5)", "equivalent_wavevectors": 2, "frequency_cm-1": 25, "speed_km_per_s": 3.7, "lifetime_ps": 130, "percent_of_heat": 5.3}, {"branch": 3, "at": "q = (0, 1/5, 0)", "equivalent_wavevectors": 2, "frequency_cm-1": 46, "speed_km_per_s": 7.0, "lifetime_ps": 30, "percent_of_heat": 4.1}, {"branch": 1, "at": "q = (1/11, 0, 0)", "equivalent_wavevectors": 2, "frequency_cm-1": 20, "speed_km_per_s": 2.8, "lifetime_ps": 150, "percent_of_heat": 4.0}, {"branch": 2, "at": "q = (1/11, 0, 0)", "equivalent_wavevectors": 2, "frequency_cm-1": 29, "speed_km_per_s": 3.7, "lifetime_ps": 81, "percent_of_heat": 3.8}, {"branch": 1, "at": "q = (0, 1/5, 0)", "equivalent_wavevectors": 2, "frequency_cm-1": 17, "speed_km_per_s": 2.5, "lifetime_ps": 160, "percent_of_heat": 2.9}, {"branch": 2, "at": "q = (0, 1/5, 1/5)", "equivalent_wavevectors": 4, "frequency_cm-1": 38, "speed_km_per_s": 4.0, "lifetime_ps": 32, "percent_of_heat": 2.5}, {"branch": 2, "at": "q = (1/11, 1/5, 1/5)", "equivalent_wavevectors": 8, "frequency_cm-1": 45, "speed_km_per_s": 3.6, "lifetime_ps": 19, "percent_of_heat": 2.3}, {"branch": 3, "at": "q = (1/11, 1/5, 0)", "equivalent_wavevectors": 4, "frequency_cm-1": 64, "speed_km_per_s": 6.2, "lifetime_ps": 11, "percent_of_heat": 2.3}], "heat_capacity_weighted_anharmonic_linewidth_percent_of_frequency": 5.3, "cubic_forces_at_classical_thermal_displacements_percent_of_harmonic": 19, "four_phonon_percent_of_heat_carrying_phonons_scattering": 19, "tunnelling_percent_of_conductivity": 10}, "ground_state": {"method": "r²SCAN", "program": "dft", "energy_above_hull_meV_per_atom": 57, "magnetic_order": "none"}, "notes_on_the_results": {"notes": ["The conductivity would be 26% higher without four-phonon scattering, and unchanged in the relaxation-time approximation.", "Our own correction for the longest sound waves, which phono3py's mesh samples poorly, gives 15% of the conductivity.", "Tunnelling isn't calculated again for the mean values without four-phonon scattering, with one isotope of each element and in grains, but is held at 0.51 W/(m K).", "By the fitted force constants, the lowest optical mode at Γ is 88 cm⁻¹, moving the atoms mostly along b, with 78% of its kinetic energy on Sn and 21% on O (11% on O3); and the lowest mode of the waves that double the cell, at q = (0, 0, 1/2), is 56 cm⁻¹, moving the atoms mostly along b, with 72% of its kinetic energy on Sn and 22% on O.", "At 600 K its phonons are strongly damped. Heat then also shifts their frequencies, which is left out, and can change the value by a third or more.", "A separate calculation of its harmonic spectrum, by frozen waves, found no imaginary mode at its own wavevectors."]}, "run_times": {"this_property": ["Drawing of randomly displaced supercells: 2 s on 4 vCPUs (AMD EPYC).", "r²SCAN single point, 84 runs: from 9 s (64 atoms, 2×2×2 k-mesh) to 29 s (80 atoms, 2×2×2 k-mesh) on 16 vCPUs (AMD EPYC), summing to 21 min.", "r²SCAN single point, 6 runs (48 atoms): from 22 s (2×2×2 k-mesh) to 24 s (8 k-points) on 4 vCPUs (AMD EPYC), summing to 2.3 min.", "r²SCAN DFPT permittivity and Born charges with their ground state (16 atoms, 80 k-points, further k-points of its own for the field's response): 52 s on 4 vCPUs (Intel Xeon 6975P-C).", "phono3py and FourPhonon, phonon Boltzmann transport with three-phonon scattering and randomly sampled four-phonon processes, after a fit of force constants to given forces (16 atoms, 550 three-phonon q-points): 4.0 min on 16 vCPUs (AMD EPYC).", "Together these used 6.9 vCPU-hours."]}}